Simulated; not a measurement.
{"series": "The A step (close-packed, with a square microfacet) between (111) terraces, on the (223) faces of fcc crystals", "what_changes": "the crystal", "about": "These values are gathered from the members' own records, and the series may have further members that aren't given here. A pair of members is compared in the methods that have both. The methods disagree on it if two put it in opposite orders, each by more than any stated margin, and it's otherwise too close to tell if one is within that margin. Signs are counted likewise. A percentage is null where the mean size is within the margin. Agreement between methods doesn't show that they're right.", "quantities": [{"quantity": "the step's energy, in meV/Å", "methods_and_checks": [{"for": ["Al"], "about": "Single points in VASP on PBEsol's structures, each stretched to the method's own bulk lattice, at 0 K and with no reconstruction. The slabs are about 24 Å thick, with 0.6 eV of smearing. The k-mesh is about 1.4 times as dense each way as our usual one. The method missed our check against 13 measured step energies: r²SCAN+rVV10 was within 20% on Cu, Ag, Pt and Pb, but far off on TiN(111) and Nb(110). Its dipoles were 28% and 76% under two measured ones."}, {"for": ["Cu", "Ir", "Ni", "Pb", "Pt", "Rh"], "about": "Single points in VASP on PBEsol's structures, each stretched to the method's own bulk lattice, at 0 K and with no reconstruction. The slabs are about 18 Å thick, with 0.3 eV of smearing. The method missed our check against 13 measured step energies: r²SCAN+rVV10 was within 20% on Cu, Ag, Pt and Pb, but far off on TiN(111) and Nb(110). Its dipoles were 28% and 76% under two measured ones."}, {"for": ["fcc Co"], "about": "Single points in VASP on PBEsol's structures, each stretched to the method's own bulk lattice, at 0 K and with no reconstruction. The slabs are about 18 Å thick, with 0.3 eV of smearing. The method missed our check against 13 measured step energies: r²SCAN+rVV10 was within 20% on Cu, Ag, Pt and Pb, but far off on TiN(111) and Nb(110). Its dipoles were 28% and 76% under two measured ones. For cobalt, r²SCAN+rVV10 may be unreliable. Unlike PBEsol, RPBE and the LDA, it puts the fcc crystal below the hcp one in our runs, and its energies of steps on fcc Co(100) are 53 to 71% above PBEsol's."}], "members": [{"member": "Al", "note": "The thinner slab moves PBEsol's dipole of -0.041 debye by 0.020, so the dipoles are only rough.", "r²SCAN+rVV10": 92.6, "PBEsol": 83.8, "RPBE": 67.8, "LDA": 82.1}, {"member": "Cu", "r²SCAN+rVV10": 127.2, "PBEsol": 122.1, "RPBE": 90.9, "LDA": 135.3}, {"member": "Ir", "r²SCAN+rVV10": 266.8, "PBEsol": 265.9, "RPBE": 216.2, "LDA": 274.5}, {"member": "Ni", "r²SCAN+rVV10": 192.8, "PBEsol": 181.5, "RPBE": 142.9, "LDA": 193.5}, {"member": "Pb", "note": "A numerical check moves PBEsol's 137 meV by 83 meV, so the values may be off by about as much. The thinner slab moves PBEsol's dipole of -0.016 debye by 0.094, so the dipoles are only rough.", "r²SCAN+rVV10": 37.3, "PBEsol": 39.2, "RPBE": 22.8, "LDA": 42.2}, {"member": "Pt", "r²SCAN+rVV10": 129.6, "PBEsol": 136.5, "RPBE": 92.7, "LDA": 145.6}, {"member": "Rh", "note": "In r²SCAN+rVV10, spin lowers the thinner slab by 3 meV for each period of step, so that method's values, which are without spin, aren't of its lowest state. The other methods weren't tried with spin.", "r²SCAN+rVV10": 208.8, "PBEsol": 210.7, "RPBE": 163.0, "LDA": 222.8}, {"member": "fcc Co", "r²SCAN+rVV10": 170.2, "PBEsol": 215.2, "RPBE": 167.3, "LDA": 233.3}], "agreement": {"margin": 3.0, "all methods": {"on_each_member's_sign": {"agree": 8, "disagree": 0}, "on_each_pair's_order": {"agree": 25, "disagree": 2, "too_close_to_tell": 1}}, "PBEsol against r²SCAN+rVV10": {"on_each_member's_sign": {"agree": 8, "disagree": 0}, "on_each_pair's_order": {"agree": 25, "disagree": 2, "too_close_to_tell": 1}, "mean_difference": 3.7, "mean_absolute_difference_as_percent_of_the_mean_size": 6.7, "mean_absolute_difference_in_changes_between_members_as_percent_of_their_mean_size": 20.5}, "RPBE against r²SCAN+rVV10": {"on_each_member's_sign": {"agree": 8, "disagree": 0}, "on_each_pair's_order": {"agree": 25, "disagree": 2, "too_close_to_tell": 1}, "mean_difference": -32.7, "mean_absolute_difference_as_percent_of_the_mean_size": 21.4, "mean_absolute_difference_in_changes_between_members_as_percent_of_their_mean_size": 23.7}, "LDA against r²SCAN+rVV10": {"on_each_member's_sign": {"agree": 8, "disagree": 0}, "on_each_pair's_order": {"agree": 25, "disagree": 2, "too_close_to_tell": 1}, "mean_difference": 13.0, "mean_absolute_difference_as_percent_of_the_mean_size": 10.2, "mean_absolute_difference_in_changes_between_members_as_percent_of_their_mean_size": 25.5}}}, {"quantity": "the step's dipole, in debye for each period", "methods_and_checks": [{"for": ["Al"], "about": "Single points in VASP on PBEsol's structures, each stretched to the method's own bulk lattice, at 0 K and with no reconstruction. The slabs are about 24 Å thick, with 0.6 eV of smearing. The k-mesh is about 1.4 times as dense each way as our usual one. The method missed our check against 13 measured step energies: r²SCAN+rVV10 was within 20% on Cu, Ag, Pt and Pb, but far off on TiN(111) and Nb(110). Its dipoles were 28% and 76% under two measured ones."}, {"for": ["Cu", "Ir", "Ni", "Pb", "Pt", "Rh"], "about": "Single points in VASP on PBEsol's structures, each stretched to the method's own bulk lattice, at 0 K and with no reconstruction. The slabs are about 18 Å thick, with 0.3 eV of smearing. The method missed our check against 13 measured step energies: r²SCAN+rVV10 was within 20% on Cu, Ag, Pt and Pb, but far off on TiN(111) and Nb(110). Its dipoles were 28% and 76% under two measured ones."}, {"for": ["fcc Co"], "about": "Single points in VASP on PBEsol's structures, each stretched to the method's own bulk lattice, at 0 K and with no reconstruction. The slabs are about 18 Å thick, with 0.3 eV of smearing. The method missed our check against 13 measured step energies: r²SCAN+rVV10 was within 20% on Cu, Ag, Pt and Pb, but far off on TiN(111) and Nb(110). Its dipoles were 28% and 76% under two measured ones. For cobalt, r²SCAN+rVV10 may be unreliable. Unlike PBEsol, RPBE and the LDA, it puts the fcc crystal below the hcp one in our runs, and its energies of steps on fcc Co(100) are 53 to 71% above PBEsol's."}], "members": [{"member": "Al", "note": "The thinner slab moves PBEsol's dipole of -0.041 debye by 0.020, so the dipoles are only rough."}, {"member": "Cu", "r²SCAN+rVV10": 0.135, "PBEsol": 0.126, "RPBE": 0.118, "LDA": 0.122}, {"member": "Ir", "r²SCAN+rVV10": 0.133, "PBEsol": 0.129, "RPBE": 0.125, "LDA": 0.123}, {"member": "Ni", "r²SCAN+rVV10": 0.127, "PBEsol": 0.133, "RPBE": 0.12}, {"member": "Pb", "note": "A numerical check moves PBEsol's 137 meV by 83 meV, so the values may be off by about as much. The thinner slab moves PBEsol's dipole of -0.016 debye by 0.094, so the dipoles are only rough.", "r²SCAN+rVV10": -0.031, "PBEsol": -0.016, "RPBE": -0.011, "LDA": -0.022}, {"member": "Pt", "r²SCAN+rVV10": 0.087, "PBEsol": 0.084, "RPBE": 0.078, "LDA": 0.082}, {"member": "Rh", "note": "In r²SCAN+rVV10, spin lowers the thinner slab by 3 meV for each period of step, so that method's values, which are without spin, aren't of its lowest state. The other methods weren't tried with spin.", "r²SCAN+rVV10": 0.156, "PBEsol": 0.151, "RPBE": 0.143, "LDA": 0.145}, {"member": "fcc Co", "r²SCAN+rVV10": 0.211, "PBEsol": 0.208, "RPBE": 0.203}]}]}